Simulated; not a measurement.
{"formula": "MgHg4S5", "space_group": "I-4m2", "property": "surface energy and band edges", "of": {"face": "(0 0 1)", "terminations": ["half a plane of Hg, with S at 1.49 Å, Hg at 2.98 Å, S at 4.46 Å, Hg at 5.95 Å, S at 7.44 Å and Hg at 8.93 Å beneath it as cut", "half a plane of Hg, with S at 1.50 Å and Mg at 2.80 Å beneath it as cut"]}, "method": {"name": "r²SCAN+rVV10 on a slab, with HSE06 for the band edges that are marked so", "program": "dft", "known_error": "In our tests on ten faces, ionisation energies were on average 0.4 eV off in HSE06 and 0.8 in r²SCAN, and up to 1.1 and 1.7 too low (MgO), and seven faces' affinities 0.3 and 0.4 eV off on average, and up to 0.9 and 1.2; the surface energy is untested."}, "notes": ["The cut leaves half of one plane on each side, and a face that ends in a whole plane can have very different values.", "The cut breaks 11.6 Hg–S (2.55 to 2.56 Å) bonds per nm², for the two new faces together.", "The slab's two sides differ, so its energy and stress are their means, and any pair of numbers is in the order of the terminations.", "The slab is bare and stoichiometric. A learned potential (PET-OMat) chose its cut and starting positions, from which r²SCAN+rVV10 relaxed it, with its middle held. A reconstruction may have been missed.", "The values leave out spin–orbit coupling."], "caution": "Some of these results are doubtful; see the notes after them.", "structure": {"cell": {"a": 4.144, "c": 29.047}, "sites": [["Mg", "2a", 0, 0, 0], ["Hg", "4e", 0, 0, 0.1988], ["Hg", "4e", 0, 0, 0.4037], ["S", "2c", 0, 0.5, 0.25], ["S", "4f", 0, 0.5, 0.0448], ["S", "4f", 0, 0.5, 0.6476]], "relaxed_in": "r²SCAN+rVV10", "starting_structure": "a calculated one, made by putting other elements into a structure from the Materials Project or the Crystallography Open Database and relaxing it with the learned potential PET-OMat", "slab": {"atoms": 40, "thickness_A": 29.0, "surface_cell": {"a": 5.86, "b": 5.86, "gamma": 90.0}}}, "values": {"mean_surface_energy_J_per_m2": 0.34, "ionisation_energy_eV": [5.66, 5.78], "electron_affinity_eV": [5.29, 5.41], "ionisation_energy_hse06_eV": [5.96, 6.09], "electron_affinity_hse06_eV": [5.01, 5.13], "mean_tensile_surface_stress_averaged_over_directions_N_per_m": 0.1, "outer_atoms_move_out_from_slab_middle_A": [{"Hg": -1.22}, {"Hg": -1.2}]}, "ground_state": {"method": "r²SCAN+rVV10", "program": "dft", "energy_above_hull_meV_per_atom": 50, "magnetic_order": "none"}, "notes_on_the_results": {"notes": ["Relaxing moves Hg atoms by up to 1.2 Å, so the values are of a face that has rearranged, and may no longer end as it was cut.", "Another cut of this face gives 0.31 J/m², as the mean of its two sides.", "The remaining notes are on the crystal's structure and ground state.", "In r²SCAN+rVV10, a gap as narrow as this crystal's is often half the real one, or less."]}, "run_times": {"this_property": ["The learned potential PET-OMat, first guess at the structure, which DFT may not use (10 atoms): 11 s on 4 vCPUs (Intel Xeon).", "The learned potential PET-OMat, screening and relaxations of candidate slabs, 3 runs (at most 128 atoms): from 35 s (1 face) to 3.6 min (14 faces) on 16 vCPUs (Intel Xeon), summing to 4.8 min.", "r²SCAN+rVV10 single point, 13 runs: from 11 s (20 atoms, 9 k-points, cell with vacuum) to 14 min (20 atoms, 500 k-points) on 4 vCPUs, summing to 28 min.", "r²SCAN+rVV10 single point, 6 runs (cell with vacuum): from 27 s (50 atoms, 4 k-points) to 1.9 min (80 atoms, 10 k-points) on 16 vCPUs (AMD EPYC), summing to 5.4 min.", "r²SCAN+rVV10 relaxation in a fixed cell, 2 runs (cell with vacuum): 38 s (20 atoms, 16 k-points, 6 steps) and 3.0 min (50 atoms, 6 k-points, 5 steps) on 4 vCPUs.", "r²SCAN+rVV10 relaxation in a fixed cell, 5 runs (cell with vacuum): from 27 s (40 atoms, 16 k-points, 4 steps) to 3.6 min (80 atoms, 8 k-points, 8 steps) on 16 vCPUs, summing to 9.1 min.", "r²SCAN+rVV10 relaxation in a fixed cell (20 atoms, 16 k-points, cell with vacuum, 4 steps): 5 s on one H100 GPU.", "r²SCAN+rVV10 single point with band energies, 4 runs (cell with vacuum): from 53 s (40 atoms, 25 k-points, bands at 24 k-points) to 4.7 min (80 atoms, 10 k-points, bands at 13 k-points) on 16 vCPUs (AMD EPYC), summing to 10 min.", "r²SCAN+rVV10 single point with band energies (10 atoms, 81 k-points, bands at 1 k-point): 23 s on 4 vCPUs (AMD EPYC 7R43).", "HSE06 single point (10 atoms, 81 k-points): 17 s on 16 vCPUs (AMD EPYC).", "HSE06 single point, 3 runs (cell with vacuum): from 3.7 min (20 atoms, 9 k-points) to 58 min (50 atoms, 4 k-points) on 16 vCPUs (AMD EPYC), summing to 68 min.", "HSE06 single point (50 atoms, 3 k-points, cell with vacuum): 16 min on 32 vCPUs (AMD EPYC).", "Together these used 37 vCPU-hours and 5 s of an H100.", "These runs were for 4 cuts of its faces together."]}}